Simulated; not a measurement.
{"formula": "SnSbSe3", "space_group": "R3m", "property": "plasma frequency and Fermi velocity", "method": {"name": "r²SCAN+rVV10", "program": "The DFT code and BoltzTraP2 26.3.1", "known_error": "In our tests on 28 metals, its plasma frequencies missed the measured ones by 13% in the median and were mostly too high, most of all in the magnets Fe and FeSn, at 1.7 and 2.6 times the measured."}, "notes": ["BoltzTraP2 interpolated the bands from 515 irreducible k-points. The sums over the Fermi surface are at 300 K, without spin–orbit coupling. The plasma frequency is Drude's, unscreened. All electrons are taken to have one mean free path λ, which isn't calculated. Correlations that make electrons heavier are left out."], "structure": {"cell": {"a": 3.988, "c": 28.728}, "sites": [["Sn", "3a", 0, 0, 0], ["Sb", "3a", 0, 0, 0.2025], ["Se", "3a", 0, 0, 0.3855], ["Se", "3a", 0, 0, 0.6004], ["Se", "3a", 0, 0, 0.8142]], "relaxed_in": "r²SCAN+rVV10", "starting_structure": "a calculated one, made by putting other elements into a structure from the Materials Project or the Crystallography Open Database and relaxing it with the learned potential PET-OMat"}, "values": {"plasma_frequency_eV": 3.05, "rms_fermi_velocity_1e5_m_per_s": 4.05, "resistivity_times_mean_free_path_1e-16_ohm_m2": 22.1, "lowest_plasma_frequency_eV": 2.97, "highest_plasma_frequency_eV": 3.09, "resistivity_times_mean_free_path_along_best_axis_1e-16_ohm_m2": 21.3, "resistivity_times_mean_free_path_along_worst_axis_1e-16_ohm_m2": 23.8}, "ground_state": {"method": "r²SCAN+rVV10", "program": "dft", "energy_above_hull_meV_per_atom": 49, "magnetic_order": "none"}, "notes_on_the_results": {"notes": ["The plasma frequency is 3.09 eV in the ab plane and 2.97 along c, with a root mean square of 3.05. On their own k-mesh, these sums have 0.57 states per eV and atom at the Fermi level.", "The resistivity times λ is 21.3 × 10⁻¹⁶ Ω m² in the ab plane and 23.8 along c, with a harmonic mean of 22.1."]}, "run_times": {"this_property": ["r²SCAN+rVV10 single point with band energies, 5 runs (5 atoms, 432 k-points): from 17 s (bands at 80 k-points) to 46 s (bands at 515 k-points) on 4 vCPUs, summing to 2.4 min.", "BoltzTraP2, band interpolation and Boltzmann transport, 3 runs (5 atoms, 2 bands): from 3 s (515 irreducible k-points) to 4 s (198 irreducible k-points) on 4 vCPUs (Intel Xeon), summing to 11 s.", "Together these used 10 vCPU-minutes."]}}